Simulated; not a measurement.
{"formula": "Sm2Rh3Ge", "space_group": "R-3m", "property": "Bader charges", "method": {"name": "r²SCAN, with Bader's analysis of the density", "program": "our DFT code", "known_error": "In our tests on ten compounds of lanthanides with 4f in the core, our DFT code's charge on the lanthanide was 0.03 to 0.08 e higher than VASP's, and no other element's differed by more."}, "notes": ["A Bader charge is not an oxidation state: in a salt it's usually smaller, and in an alloy it also counts how the atoms share the space.", "Our own script averages the atoms' charges, and gives any maximum of the density on a bond between two like atoms of a non-metal or metalloid to those atoms.", "Electrons between the atoms, as in an electride, count as an atom's unless the density has a maximum there.", "The remaining notes are on the crystal's structure and ground state.", "Sm is calculated as trivalent, with its 4f electrons held in the core, so their moment and levels are left out. Its PAW file is pslibrary's, regenerated with an added f projector that was set by agreement with VASP."], "structure": {"cell": {"a": 5.621, "c": 11.892}, "sites": [["Sm", "6c", 0, 0, 0.3712], ["Rh", "9d", 0.5, 0, 0.5], ["Ge", "3a", 0, 0, 0]], "relaxed_in": "r²SCAN", "starting_structure": "a calculated one from the Materials Project"}, "values": {"mean_charges_e": {"Sm": 1.42, "Rh": -0.89, "Ge": -0.17}, "mean_basin_volumes_Å3": {"Sm": 17.3, "Rh": 19.3, "Ge": 16.0}}, "ground_state": {"method": "r²SCAN", "program": "our DFT code", "energy_above_hull_meV_per_atom": 0, "magnetic_order_without_4f_moments": "none"}, "run_times": {"this_property": ["Our DFT code, r²SCAN single point with Bader charges (6 atoms, 10×10×10 k-mesh): 22 s on 4 vCPUs (AMD EPYC)."]}}